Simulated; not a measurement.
{"film": "amorphous In–Ga–Zn oxide (In:Ga:Zn = 3:1:1)", "defect": "an oxygen vacancy", "method": "Plane-wave PAW DFT in VASP 6.6.1, with the potentials In_d, Ga_d_GW, Zn, O and H, at 450 eV, in a periodic amorphous cell of about 72 metal atoms, made self-consistent at the one k-point (¼, ¼, ¼). Each run begins with a rough one in PBEsol, which in a charged cell gives a BRMIX warning, as it starts from neutral atoms. Every run is a single point at a structure that r²SCAN relaxed in our DFT code, in a cell that a learned potential had quenched. A defect's structure is a minimum from a search about one site. It needn't be the lowest there, nor its charge the stable one. The cell has one defect for about 100 O, and a uniform background cancels any charge. Its O are matched to the perfect film's by the least movement, which also names any vacant site, and a distance from the defect is from the nearest of that site and its H. r²SCAN and LAK are meta-GGAs, and HSE06 is a screened hybrid. A quadrupole coupling, as NMR sees it, is C_Q = eQV_zz/h, where V_zz is the largest principal value in size of the electric field gradient at the nucleus, with the atoms at rest and no spin. η is that tensor's asymmetry, from 0 to 1, and near 1 the sign of C_Q means little. Q is 2.85783 for ²H, −25.58 for ¹⁷O, 772 for ¹¹⁵In, 107 for ⁷¹Ga and 122 for ⁶⁷Zn, in mb (Pyykkö, Mol. Phys. 116, 1328, 2018), the last good to 8%. The cores are frozen, so their polarisation is left out. The atoms described are any H, any hydroxyl's O, the nearest metal to any H on metal and, where electrons are trapped, the nearby metal or pair of metals whose spheres gain most s electrons in r²SCAN. Beside an H, those must also match the metals that hold the electrons in our DFT code. If that leaves no O or no metal, the most changed one is added, which is that within 4 Å whose 1s level the defect moves most, up or down. In, Ga and Zn count as bonded to O within 2.65, 2.35 and 2.5 Å, and to H within 2.45, 2.2 and 2.25, and H to O within 1.3.", "film's_making": "The film is modelled by 8 cubic, periodic and stoichiometric cells of 168 atoms, with no surface and no hydrogen of their own. A learned potential cooled each from a melt, at 10 K/ps from 1,900 to 700 K, at no pressure. r²SCAN relaxed the cells to zero pressure, though a cube keeps a shear stress of about 1 GPa, and aged them: it put a vacancy (neutral, and +2) or a proton at each O, or a hydride beside each metal atom, relaxed, undid that and relaxed again, and kept any form that was over 0.04 eV lower with no O–O or metal–metal bond. A wider search can still find lower ones. A sputtered or ALD film isn't made so, and its structure may differ.", "known_errors": "Against PySCF's r²SCAN with all electrons in 11 small molecules, the gradients at In, Ga and Zn were on average 10 to 12% too small with the usual potentials, and 2 to 4% with semicore ones, which free the next s and p shells. With either they were about 4% too small at O, and 3% too large at H. In four cells of amorphous InGaZnO₄, semicore potentials raised In's by 10%, Ga's by 9% and Zn's by 4%. No value here is corrected for that. In five defects' cells with the usual potentials, a cutoff of 600 eV or four k-points moved an element's in r²SCAN by under 1% on average. No larger cell was tried, and no second code has repeated a film.", "lab_check": "Against seven measured couplings of Zn, Ga and O in crystalline oxides and hydroxides, r²SCAN's median miss was 20%, which misses our bar of 15%, LAK's 20% and HSE06's 18%. r²SCAN's were 20 to 26% too small at three Ga, 43% at the one Zn, and up to 17% too large at three O. With semicore potentials, which we tried afterwards, its median miss was 18%. We found none at In or H, or in a film.", "series": "Quadrupole couplings: oxygen vacancies in amorphous In–Ga–Zn oxide (In:Ga:Zn = 3:1:1)", "cell": {"name": "cell 1, site 127", "atoms_with_no_defect": "In42 Ga14 Zn14 O98", "side_Å": 13.01, "film's_density_g/cm³": 6.27}, "charge": "+2", "metals_about_the_vacant_site_in_the_perfect_film": "InGa2", "atoms_within_4_Å_of_the_defect_or_described_below,_by_their_numbers_in_this_cell,_xyz_in_Å": "the vacant site: 0.00 0.00 0.00; O 139: 1.42 -1.18 0.66; Ga 46: 1.95 0.51 0.03; In 5: -0.53 -1.96 0.45; O 133: 0.88 1.90 -0.73; Ga 51: -0.59 1.37 -1.75; O 120: -2.13 1.06 -0.85; O 160: 0.15 -0.04 -2.62; Zn 60: -2.28 0.86 1.06; O 148: -2.32 -1.09 0.93; O 115: -0.86 1.84 1.96; O 81: -1.49 -2.21 -1.50; O 126: 2.14 1.51 1.59; O 90: 3.02 -0.03 -1.38; In 15: 0.56 3.14 1.09; In 16: -3.14 -0.79 -1.13; In 13: 0.44 1.14 3.39; Ga 47: 2.11 -1.88 2.31; O 157: 0.16 -2.72 2.54; O 163: 0.10 -3.93 0.18; O 94: 1.45 -0.69 3.62", "nuclei": [{"nucleus": "¹⁷O of atom 133", "is": "the most changed O within 4 Å", "neighbours_(and_how_many_O_each_metal_has)": "Ga at 1.87 Å (4 O), Ga at 1.91 Å (4 O), In at 2.22 Å (6 O), In at 2.46 Å (6 O)", "from_the_defect_Å": 2.22, "in_the_perfect_film": "Ga at 1.91 Å (5 O), Ga at 2.08 Å (5 O), In at 2.18 Å (6 O), In at 2.19 Å (6 O)", "moved_from_there_Å": 0.3, "in_the_perfect_film_in_r²SCAN": {"C_Q_MHz": -2.25, "η": 0.57}, "C_Q_MHz": {"r²SCAN": 2.59, "LAK": 2.49, "HSE06": 2.66}, "η": {"r²SCAN": 0.56, "LAK": 0.56, "HSE06": 0.55}}, {"nucleus": "¹¹⁵In of atom 5", "is": "the most changed metal within 4 Å", "neighbours": "O at 2.05, 2.08, 2.11, 2.19 and 2.33 Å; nearest metal In at 3.17 Å", "from_the_defect_Å": 2.08, "in_the_perfect_film": "O at 2.02, 2.07, 2.08, 2.21 and 2.24 Å; nearest metal In at 3.16 Å", "moved_from_there_Å": 0.13, "in_the_perfect_film_in_r²SCAN": {"C_Q_MHz": -268, "η": 0.27}, "C_Q_MHz": {"r²SCAN": -274, "LAK": -271, "HSE06": -290}, "η": {"r²SCAN": 0.94, "LAK": 0.93, "HSE06": 0.93}}], "other_atoms_within_4_Å": {"columns": "the atom (and its neighbours), its distance from the defect in Å, C_Q in MHz in the perfect film in r²SCAN, the same here in r²SCAN, LAK and HSE06, and η here in r²SCAN", "rows": ["O 139 (InGa2, was In2Ga2) 1.95 2.04 5.35 5.03 5.57 0.33", "Ga 46 (4 O, was 5 O) 2.01 21.5 27.8 27.9 28.5 0.65", "Ga 51 (4 O, was 5 O) 2.30 -15.0 -13.7 -13.7 -14.4 0.44", "O 120 (InGaZn) 2.53 3.30 -3.62 -3.41 -3.80 0.93", "O 160 (In2Ga) 2.62 4.81 4.22 3.84 4.53 0.65", "Zn 60 (4 O) 2.66 -14.6 -15.1 -15.2 -15.7 0.65", "O 148 (In2GaZn) 2.73 -1.61 -3.61 -3.37 -3.78 0.67", "O 115 (In2Zn2) 2.82 3.03 3.08 2.89 3.25 0.97", "O 81 (In4) 3.06 2.45 1.80 1.57 1.99 0.65", "O 126 (In2GaZn) 3.06 -3.45 -3.90 -3.78 -4.02 0.82", "O 90 (In3Ga) 3.32 3.36 4.03 3.83 4.16 0.63", "In 15 (6 O) 3.37 158 -144 -143 -150 0.97", "In 16 (6 O) 3.43 -223 -208 -205 -219 0.40", "In 13 (5 O) 3.61 -234 -306 -304 -326 0.83", "Ga 47 (5 O, was 4 O) 3.65 15.8 16.8 16.8 17.4 0.58", "O 157 (In3Ga, was In3) 3.72 3.84 1.76 1.47 1.97 0.46", "O 163 (In4) 3.93 -1.79 -1.89 -1.80 -1.98 0.36", "O 94 (In2GaZn) 3.96 -3.08 -2.46 -2.34 -2.60 0.89"]}, "run_times": ["r²SCAN ground state, with core levels and field gradients, in VASP, 2 runs (167 to 168 atoms): 529 to 706 s each on 16 vCPUs (AMD EPYC, Intel Xeon).", "LAK ground state, with core levels and field gradients, in VASP (167 atoms): 1,022 s on 16 vCPUs (AMD EPYC).", "HSE06 ground state, with core levels and field gradients, in VASP (167 atoms): 2,976 s on 16 vCPUs (Intel Xeon)."]}